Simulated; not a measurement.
{"formula": "CaGeF4", "space_group": "Amm2", "property": "band gap", "method": {"name": "HSE06, without phonons or spin–orbit coupling, but for the values that name the coupling", "program": "dft"}, "notes": ["Coordinates of k are in the reciprocal axes of the conventional cell."], "values": {"band_gap_eV": 5.19, "gap_type": "indirect", "valence_top_at": "zone-boundary point k = (0.5, 0, 1)", "conduction_bottom_at": "zone-boundary point k = (0.5, 0, 0)", "least_direct_gap_eV": 6.03, "least_direct_gap_at": "zone-boundary point k = (0, 0.5, 0.5)", "band_gap_with_spin_orbit_eV": 5.19}, "structure": {"cell": {"a": 5.389, "b": 5.519, "c": 5.682}, "sites": [["Ca", "2a", 0, 0, 0], ["Ge", "2b", 0.5, 0, 0.4354], ["F", "8f", 0.2461, 0.2309, 0.2675]], "relaxed_in": "r²SCAN", "starting_structure": "a calculated one from the Alexandria database"}, "ground_state": {"method": "r²SCAN", "program": "dft", "energy_above_hull_meV_per_atom": 149, "band_gap_eV": 4.32, "magnetic_order": "none"}, "notes_on_the_results": {"notes": ["Spin–orbit coupling doesn't change the gap in r²SCAN on this structure, and so is taken not to change HSE06's."], "on_the_method": {"known_error": "In our tests on ten ionic halides to which it gave 4 to 6 eV, HSE06 was 1.1 to 2.6 eV narrower than the measured band gap."}}, "run_times": {"this_property": ["HSE06 single point with band energies (6 atoms, 64 k-points, bands at 1 k-point): 7 s on 16 vCPUs (AMD EPYC).", "r²SCAN+SOC single point with band energies (6 atoms, 96 k-points, with a search for the band edges over many further k-points): 15 s on 16 vCPUs (Intel Xeon).", "Together these used 5.9 vCPU-minutes.", "Of these, the runs added for a study of the band edges with spin–orbit coupling (methods run: r²SCAN+SOC) used 4.0 vCPU-minutes.", "A calculation may also rest on runs that weren't added for it."]}}